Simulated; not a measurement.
{"formula": "SrTe2F10", "space_group": "C2/c", "property": "point defect", "of": {"defect": "interstitial H"}, "method": {"name": "r²SCAN+rVV10 supercell at one k-point, searched from several starting structures in PBEsol, corrected for its size, and set against HSE06's band edges", "program": "VASP 6.6.1, with our DFT code for the band edges and the permittivity, and pydefect 0.10.1 for the correction"}, "notes": ["Charges from +1 to −3 were calculated, in a supercell of 78 atoms whose images lie 9.8 Å apart. There, at one mean-value k-point, away from Γ, VASP relaxed 17 defect structures with PBEsol, and then, with r²SCAN+rVV10, the best at each charge that the defect held. A relaxation stops, often at its first step in the second functional, once it is predicted to gain under 4 meV more in the first or 8 meV in the second, and that gain is counted. One that runs out of steps may have up to 50 meV left. The size correction (after Kumagai and Oba) uses a static permittivity of 7.6 to 13.2 by axis.", "Only its likeliest places were calculated, so a lower one may have been missed. Only the nearest neighbours are listed, so longer bonds may be left out.", "The remaining notes are on the crystal's structure and ground state.", "The gap of a halide in r²SCAN+rVV10 is typically 25 to 35% too narrow, by our tests."], "caution": "Some of these results are doubtful; see the notes after them.", "values": {"stable_charges": null, "transition_levels": null, "formation_energy_with_fermi_level_at_valence_band_top_eV": null, "formation_energy_with_fermi_level_in_mid_gap_eV": null}, "structure": {"cell": {"a": 16.938, "b": 4.642, "c": 9.758, "beta": 110.91}, "sites": [["Sr", "4e", 0, 0.0509, 0.25], ["Te", "8f", 0.1578, 0.4648, 0.5598], ["F", "8f", 0.0587, 0.251, 0.5502], ["F", "8f", 0.0692, 0.4181, 0.8636], ["F", "8f", 0.1055, 0.2657, 0.1567], ["F", "8f", 0.1653, 0.1006, 0.4532], ["F", "8f", 0.2019, 0.2629, 0.7459]], "relaxed_in": "r²SCAN+rVV10", "starting_structure": "a calculated one from the Open Quantum Materials Database"}, "ground_state": {"method": "r²SCAN+rVV10", "program": "our DFT code", "energy_above_hull_meV_per_atom": 0, "magnetic_order": "none"}, "notes_on_the_results": {"notes": ["The band edges are HSE06's, by our DFT code, 6.6 eV apart. Aligned by the mean electrostatic potential, HSE06's valence-band top lies 0.64 eV below r²SCAN+rVV10's, and its conduction-band bottom 0.41 eV above r²SCAN+rVV10's, whose gap is 5.51 eV with the supercell's settings. These values leave out spin–orbit coupling, which narrows the ground state's gap by 0.10 eV. Unless it is said below, a deep level stays put while those edges move, so its depth changes by that edge's shift.", "The defect's levels aren't settled, since at a charge of −2 and −3 the whole cell rearranged. Started from the same rearrangement, the perfect supercell gains nothing that matters in PBEsol, so the rearrangement is the defect's own, and reaches too far for this cell.", "The study goes on without counting those runs of the defect, so none of the numbers below is settled. That leaves no calculated state at a charge of −2 and −3, though one there may be stable. It may lie far lower, so any formation energy below may be far too high, and any charge beyond those that were calculated is a guess. As the Fermi level rises through the gap, the defect's charge goes from +1 to −1. (+1/−1) lies 3.97 eV above the valence-band top and 2.59 eV below the conduction-band bottom. It takes more than one electron at once (negative U), and there the charge 0 lies 0.64 eV higher. A missing state could only deepen the donor level.", "At a charge of +1, it has 2 F at 1.08 to 1.22 Å, and one F atom has moved 0.7 Å towards it. At a charge of −1, it has 1 Te at 1.70 Å, and one F atom has moved 1.0 Å off its site.", "Formation energy, not settled: 1.25 eV with the Fermi level in mid-gap (−2.03 eV at the valence-band top and −0.64 eV at the conduction-band bottom), under the conditions of growth that favour the defect most, with a chemical potential, counted from the element at 0 K, of −0.71 eV for H, in equilibrium with H₂ gas at 1000 K and 1 bar. Steam and other gaseous compounds are counted only as solids at 0 K, so in a crystal that hydrogen reduces easily the true energy is higher. Where the energy is below zero, the defect would form until it had moved the Fermi level. From H₂ gas at 1000 K and 1 bar, whatever else that would form, H⁺ costs −2.03 eV with the Fermi level at the valence-band top.", "At a charge of −2 and −3 at least one starting structure didn't settle, or rearranged the whole cell, and is left out.", "These further numbers aren't settled. States at a charge of −2 and −3 aren't counted, since the whole cell rearranged. If they are counted, then by r²SCAN+rVV10's own states, at +1, 0, −1, −2 and −3, (−1/−3) lies 1.56 eV below the conduction-band bottom, and the uncounted state at a charge of −2 misses being stable by 0.28 eV."], "on_the_method": {"known_error": "This sort of defect wasn't checked systematically, but donors' levels deeper than 0.1 eV were 0.4 eV from measured ones on average, and anion vacancies' 0.6 eV; formation energies were 0.5 eV off for Schottky and Frenkel pairs, nearly all in halides, and a like calculation of neutral oxygen vacancies was 0.8 eV off."}}, "run_times": {"this_property": ["Our DFT code, r²SCAN single point (26 atoms, 36 k-points): 19 s on 4 vCPUs (AMD EPYC).", "Our DFT code, r²SCAN single point (26 atoms, 108 k-points): 11 s on 16 vCPUs (AMD EPYC).", "Our DFT code, r²SCAN single point with band energies, 3 runs (26 atoms, 36 k-points): from 8 s (bands at 15 k-points) to 17 s (bands at 33 k-points) on 16 vCPUs (AMD EPYC), summing to 38 s.", "Our DFT code, HSE06 single point with band energies (26 atoms, 16 k-points, bands at 4 k-points): 89 s on 16 vCPUs (AMD EPYC).", "Our DFT code, r²SCAN single point with band energies (26 atoms, 60 k-points, bands at 4 k-points): 8 s on 16 vCPUs (AMD EPYC).", "Our DFT code, r²SCAN DFPT Γ-point phonons, permittivity and Born charges with their ground state (26 atoms, 36 k-points, further k-points of its own for the field's response): 61 s on 16 vCPUs (AMD EPYC).", "pydefect, finite-size charge corrections, 19 runs: 2 to 4 s each on 4 vCPUs, summing to 50 s.", "Its runs, timed or not, include those on the perfect crystal, and any on an element, but not those behind its hull of competing phases."]}}